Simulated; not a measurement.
{"formula": "WN2", "space_group": "Fd-3m", "property": "Seebeck coefficient against doping and temperature", "of": {"carriers": "electrons"}, "method": {"name": "Boltzmann equation at a constant relaxation time, on r²SCAN's bands with spin–orbit coupling", "program": "The DFT code and BoltzTraP2 26.3.1", "known_error": "In our tests on 18 doped crystals with gaps under 1 eV in r²SCAN, it missed 76 measured coefficients by 24 μV/K in the median, and nine in ten by under 100."}, "notes": ["BoltzTraP2 interpolated the bands from 344 k-points that symmetry leaves distinct, and misses further points near the edges by about 1 meV.", "Each mass is that of one parabolic band with as many electrons and the same conductivity or Seebeck coefficient. Those are of the electrons alone, and count the undoped crystal's own among them.", "While one sign of carrier conducts, the coefficient depends on how the relaxation time changes with energy, and not on its length. The second set of values has scattering in proportion to the density of states, which in doped crystals missed measurements by more, nearly always falling short, and sometimes had the wrong sign.", "The highest power factor is sought among the dopings of 10¹⁷ to 10²¹ per cm³ that give the coefficient the carriers' own sign, and leave the Fermi level within 0.5 eV of the gap.", "Doping only moves the Fermi level in the static crystal's bands, which is crude at 10²¹ per cm³. Phonon drag and polarons are left out, and whether the crystal can be so doped or so heated isn't calculated."], "caution": "Some of these results are doubtful; see the notes after them.", "values": {"net_doping_per_cm3": [1e+18, 1e+19, 1e+20, 1e+21], "seebeck_coefficient_microvolt_per_K": {"300 K": [-361, -176, -54, null], "600 K": [-456, -263, -105, null], "900 K": [-407, -320, -148, null]}, "seebeck_coefficient_with_scattering_by_density_of_states_microvolt_per_K": {"300 K": [-306, -128, -22, null], "600 K": [-396, -204, -53, null], "900 K": [-429, -254, -84, null]}, "conductivity_over_relaxation_time_1e18_per_ohm_m_s": {"300 K": [0.13, 1.2, 9.6, null], "600 K": [0.11, 1.1, 9.1, null], "900 K": [0.12, 0.96, 8.4, null]}, "undoped_seebeck_coefficient_microvolt_per_K": {"600 K": -197, "900 K": -138}, "undoped_seebeck_coefficient_with_scattering_by_density_of_states_microvolt_per_K": {"600 K": -722, "900 K": -479}, "undoped_conductivity_over_relaxation_time_1e18_per_ohm_m_s": {"600 K": 0.0022, "900 K": 0.067}, "undoped_carriers_of_each_sign_per_cm3": {"600 K": 1.4e+16, "900 K": 4.7e+17}, "fermi_level_above_the_conduction_band_bottom_eV": {"300 K": [-0.04, 0.03, 0.19, null], "600 K": [-0.15, -0.02, 0.17, null], "900 K": [-0.26, -0.09, 0.14, null]}, "conductivity_mass_in_electron_masses": {"300 K": [0.22, 0.23, 0.29, null], "600 K": [0.26, 0.26, 0.31, null], "900 K": [0.29, 0.29, 0.33, null]}, "seebeck_mass_in_electron_masses": {"300 K": [0.36, 0.36, 0.4, null], "600 K": [0.38, 0.38, 0.41, null], "900 K": [0.4, 0.4, 0.43, null]}, "highest_power_factor_over_relaxation_time_1e10_W_per_m_K2_s": {"300 K": 3.9, "600 K": 10, "900 K": 19}, "doping_at_that_power_factor_per_cm3": {"300 K": 2e+19, "600 K": 5e+19, "900 K": 1e+20}, "seebeck_coefficient_at_that_power_factor_microvolt_per_K": {"300 K": -137, "600 K": -140, "900 K": -132}, "gap_of_these_bands_eV": 0.91}, "structure": {"origin_choice": 2, "cell": {"a": 8.504}, "sites": [["W", "8a", 0.125, 0.125, 0.125], ["N", "16c", 0, 0, 0]], "relaxed_in": "r²SCAN", "starting_structure": "a calculated one from the Materials Project"}, "ground_state": {"method": "r²SCAN", "program": "dft", "energy_above_hull_meV_per_atom": 166, "magnetic_order": "none"}, "notes_on_the_results": {"notes": ["The undoped crystal's own electrons and holes change the coefficient by 10 μV/K or more up to 10¹⁸ per cm³ at 900 K, and the second set's often at heavier doping and lower temperature too. Those values hang on the gap, and on giving electrons and holes the same relaxation time. r²SCAN usually makes a gap too narrow. HSE06 gives these bands a gap of 1.36 eV.", "The bands have a gap of 0.91 eV, against a gap of 0.96 eV without spin–orbit coupling.", "Within 0.3 eV of their bottom, the conduction bands have minima at Γ (one valley, shared by 2 bands).", "The undoped values hang on the gap, and the coefficient above all on the assumption that electrons and holes have the same relaxation time. At 600 K they hold only for a perfect crystal, since a real one's defects can outnumber so few carriers. At 300 K the gap is too wide for the sums to give them.", "A null Seebeck coefficient at one doping is where the Fermi level would lie over 0.5 eV beyond the gap, which wasn't calculated.", "The remaining notes are on the crystal's structure and ground state.", "The crystal's relaxation moved far from the starting structure.", "The crystal's relaxation began in space group I-42d with 6 atoms in the primitive cell, and ended within 0.03 Å of the higher symmetry of space group Fd-3m.", "Another structure of this formula, one from the Materials Project in space group P6_3/mmc, lies 59 meV per atom below the crystal.", "At its size, the gap in r²SCAN is typically 20 to 40% too narrow, by our tests, and can be under half the real one."]}, "run_times": {"this_property": ["r²SCAN+SOC single point with band energies, 4 runs (6 atoms, 5×5×5 k-mesh): from 9 s (bands at 30 k-points) to 16 s (bands at 108 k-points) on 16 vCPUs (AMD EPYC), summing to 51 s.", "BoltzTraP2, band interpolation and Boltzmann transport (6 atoms, 10 bands, 344 irreducible k-points): 14 s on 4 vCPUs (AMD EPYC).", "BoltzTraP2, band interpolation and search for valleys (6 atoms, 10 bands, 344 irreducible k-points): 16 s on 4 vCPUs (AMD EPYC).", "Together these used 16 vCPU-minutes."]}}